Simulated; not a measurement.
{"formula": "Sc7Pt2S2", "space_group": "Imm2", "property": "Bader charges", "method": {"name": "r²SCAN, with Bader's analysis of the density", "program": "our DFT code", "known_error": "In our tests on over 100 crystals, our DFT code's and VASP's mean charges of an element differed by 0.01 e in the median, and by about 0.3 e at most, in perchlorates, where our DFT code's match a calculation with all the electrons."}, "notes": ["Sites are numbered by element in the order of the structure's list, and are given only where an element's atoms differ by 0.05 e or more.", "A Bader charge is not an oxidation state: in a salt it's usually smaller, and in an alloy it also counts how the atoms share the space.", "Our own script averages the atoms' charges, and gives any maximum of the density on a bond between two like atoms of a non-metal or metalloid to those atoms.", "Electrons between the atoms, as in an electride, count as an atom's unless the density has a maximum there.", "The values leave out spin–orbit coupling."], "caution": "The crystal's structure or ground state is in some doubt; see the notes after the results.", "structure": {"cell": {"a": 3.635, "b": 13.852, "c": 8.605}, "sites": [["Sc", "2a", 0, 0, 0], ["Sc", "4d", 0, 0.1169, 0.4002], ["Sc", "4d", 0, 0.3214, 0.6178], ["Sc", "4d", 0, 0.3688, 0.2447], ["Pt", "4d", 0, 0.2378, 0.9166], ["S", "2a", 0, 0, 0.6466], ["S", "2b", 0, 0.5, 0.7462]], "relaxed_in": "r²SCAN", "starting_structure": "a calculated one, made by putting other elements into a structure from the Materials Project or the Crystallography Open Database and relaxing it with the learned potential PET-OMat"}, "values": {"mean_charges_e": {"Sc": 1.38, "Pt": -3.1, "S": -1.71}, "charges_of_unlike_sites_e": {"Sc1": 0.98, "Sc2": 1.47, "Sc3": 1.41, "Sc4": 1.45, "S1": -1.67, "S2": -1.75}, "mean_basin_volumes_Å3": {"Sc": 13.1, "Pt": 36.3, "S": 26.2}}, "ground_state": {"method": "r²SCAN", "program": "our DFT code", "energy_above_hull_meV_per_atom": 33, "magnetic_order": "ferromagnetic", "kind_of_order_is_decided_in_this_method": false}, "notes_on_the_results": {"notes": ["The remaining notes are on the crystal's structure and ground state.", "The magnetic order is undecided, since the lowest states are too close to rank with confidence. DFT often gives a metal weak moments that the real one lacks, so this one's may not be real."]}, "run_times": {"this_property": ["Our DFT code, r²SCAN single point with Bader charges (11 atoms, 432 k-points, spin-polarised): 66 s on 16 vCPUs (AMD EPYC)."]}}